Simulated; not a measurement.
{"formula": "CsNiAcF6", "space_group": "Imma", "property": "relaxed structure and formation energy", "method": {"name": "r²SCAN+U (U = 2.4 eV on Ni)", "program": "dft", "known_error": "On oxides and halides with a U in our tests, it missed measured formation enthalpies by 0.03 eV per atom and volumes by 1% on average."}, "notes": ["A learned potential took the relaxation's first steps, and DFT finished it. No distortion of lower symmetry was looked for, except any that an order of spins or orbitals brings, so the crystal may be unstable against one.", "The values with spin–orbit coupling rest on a further run, with no atom moved and the spins started along c. All the others leave it out.", "The hull is built from a list of measured and predicted phases of these elements, in the same method. Most of those were relaxed by a learned potential and then loosely by DFT, which in a few left the potential's cell as it was.", "The energies of the metals with a U, and of O₂, F₂ and Cl₂, each have a shift that is fitted to measured formation enthalpies.", "In our tests on fluorides of Cr and Co, the method favoured the metal's higher valence by about 0.2 eV per metal atom, which bears on the energy above the hull.", "A label such as F1 counts that element's sites, in the structure's order.", "The formation energy is relative to bcc Cs, Ni's fitted energy, fcc Ac and F₂'s fitted energy.", "Our list of phases has no other structure of this formula, so none was compared.", "Actinium has no stable isotope, so this crystal is radioactive.", "In our tests on five chlorides and bromides, the gap in r²SCAN with a U was up to 1.5 eV too narrow. We have tested no fluoride, whose gap may be several eV too narrow.", "r²SCAN+U can choose the wrong magnetic order, or give one to a crystal that really has none."], "structure": {"cell": {"a": 7.599, "b": 8.349, "c": 10.285}, "sites": [["Cs", "4e", 0, 0.25, 0.5813], ["Ni", "4c", 0.25, 0.25, 0.25], ["Ac", "4a", 0, 0, 0], ["F", "4e", 0, 0.25, 0.1739], ["F", "4e", 0, 0.25, 0.8769], ["F", "16j", 0.2258, 0.0767, 0.3828]], "relaxed_in": "r²SCAN+U (U = 2.4 eV on Ni)", "before_relaxation": {"source": "a calculated one from the Alexandria database", "space_group": "Imma", "cell": {"a": 7.698, "b": 8.378, "c": 10.413}, "sites": [["Cs", "4e", 0, 0.25, 0.5827], ["Ni", "4c", 0.25, 0.25, 0.25], ["Ac", "4a", 0, 0, 0], ["F", "4e", 0, 0.25, 0.1758], ["F", "4e", 0, 0.25, 0.8779], ["F", "16j", 0.229, 0.0756, 0.3833]]}}, "values": {"formation_energy_eV_per_atom": -3.413, "energy_above_hull_meV_per_atom": 87, "band_gap_eV": 5.22, "gap_is_direct": false, "least_direct_gap_eV": 5.23, "density_g_per_cm3": 5.42, "volume_Å3_per_atom": 18.13, "magnetic_order": "antiferromagnetic", "kind_of_order_is_decided_in_this_method": true, "net_moment_μB_per_formula_unit": 0.0, "formation_energy_with_spin_orbit_eV_per_atom": -3.411, "band_gap_with_spin_orbit_eV": 5.18, "dimensions_of_bonding": 3, "is_polar": false, "nearest_neighbours_Å": {"Ni–F": 2.0, "Ac–F": 2.44, "Cs–F": 3.03}, "neighbours": {"Cs": "9 F (4 at 3.03, 1 at 3.04 and 4 at 3.24 Å) [2 more F at 3.82 Å]", "Ni": "6 F (4 at 2.00 and 2 at 2.05 Å) [NiF₆ octahedron, angles 80 to 100°]", "Ac": "8 F (2 at 2.44, 4 at 2.49 and 2 at 2.75 Å)", "F1": "2 Ni at 2.05 Å (135° apart) and 2 Ac at 2.75 Å", "F2": "2 Ac at 2.44 Å (118° apart) and 1 Cs at 3.04 Å", "F3": "1 Ni at 2.00 Å, 1 Ac at 2.49 Å and 2 Cs at 3.03 and 3.24 Å"}, "shortest_distances_of_other_pairs_Å": {"Ni–Ni": 3.8, "Ni–Ac": 3.82, "Cs–Ni": 3.9}, "lowest_mixture_of_other_formulas": [{"formula": "CsNiF3", "space_group": "R-3m", "share_of_atoms": 0.556, "formation_energy_eV_per_atom": -2.626, "structure_is_from": "the Materials Project"}, {"formula": "AcF3", "space_group": "P6_3cm", "share_of_atoms": 0.444, "formation_energy_eV_per_atom": -4.593, "structure_is_by_analogy": true}], "energy_above_that_mixture_meV_per_atom": 87}, "notes_on_the_results": {"notes": ["Through its 6 F, Ni shares edges with 4 Ac, and corners with 2 Ni (Ni–F–Ni 135°). Through its 8 F, Ac shares edges with 4 Ni and 2 Ac. That count leaves out Cs.", "Occupations of the d shells' natural orbitals, out of 1 for each spin, with U = 2.4 eV on Ni: Ni, majority 1.00 × 5 and minority 1.00 × 3, 0.11, 0.09.", "The band gap is indirect, from a point near k = (0.5, 0.28, 0.47) to Γ. The least direct gap lies at a point near k = (0.5, 0.2, 0.47). Here k is in the reciprocal axes of the conventional cell."]}, "run_times": {"relaxation_and_ground_state": ["The learned potential PET-OMat, first guess at the structure, which DFT may not use (18 atoms): 12 s on 4 vCPUs (AMD EPYC).", "r²SCAN+U single point, 8 runs: from 30 s (18 atoms, 3×3×3 k-mesh, light settings) to 91 s (36 atoms, 12 k-points, spin-polarised, light settings) on 4 vCPUs (Intel Xeon), summing to 7.6 min.", "r²SCAN+U single point, 5 runs (spin-polarised): from 18 s (36 atoms, 16 k-points, light settings) to 70 s (18 atoms, 5×5×5 k-mesh) on 16 vCPUs (Intel Xeon), summing to 3.1 min.", "r²SCAN+U relaxation (18 atoms, 3×3×3 k-mesh, spin-polarised, 8 steps): 90 s on 16 vCPUs (Intel Xeon).", "r²SCAN+U single point with band energies, 4 runs (18 atoms, spin-polarised): from 32 s (3×3×3 k-mesh, bands at 14 k-points) to 88 s (5×5×5 k-mesh, bands at 78 k-points) on 16 vCPUs (Intel Xeon), summing to 4.1 min.", "r²SCAN+U+SOC single point with band energies (18 atoms, 3×3×3 k-mesh, bands at 14 k-points): 2.4 min on 16 vCPUs (Intel Xeon).", "Together these used 3.5 vCPU-hours."]}}